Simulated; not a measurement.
{"formula": "Zr2IrCu", "space_group": "P2_1/m", "property": "Bader charges", "method": {"name": "r²SCAN, with Bader's analysis of the density", "program": "our DFT code", "known_error": "In our tests on over 100 crystals, our DFT code's and VASP's mean charges of an element differed by 0.01 e in the median, and by about 0.3 e at most, in perchlorates, where our DFT code's match a calculation with all the electrons."}, "notes": ["Sites are numbered by element in the order of the structure's list, and are given only where an element's atoms differ by 0.05 e or more.", "A Bader charge is not an oxidation state: in a salt it's usually smaller, and in an alloy it also counts how the atoms share the space.", "Our own script averages the atoms' charges, and gives any maximum of the density on a bond between two like atoms of a non-metal or metalloid to those atoms.", "Electrons between the atoms, as in an electride, count as an atom's unless the density has a maximum there.", "The values leave out spin–orbit coupling."], "structure": {"cell": {"a": 5.286, "b": 4.23, "c": 6.677, "beta": 105.03}, "sites": [["Zr", "2e", 0.215, 0.25, 0.4352], ["Zr", "2e", 0.2247, 0.25, 0.9446], ["Ir", "2e", 0.675, 0.25, 0.7842], ["Cu", "2e", 0.6662, 0.25, 0.2923]], "relaxed_in": "r²SCAN", "starting_structure": "a calculated one from the Alexandria database"}, "values": {"mean_charges_e": {"Zr": 1.59, "Ir": -2.21, "Cu": -0.96}, "charges_of_unlike_sites_e": {"Zr1": 1.54, "Zr2": 1.64}, "mean_basin_volumes_Å3": {"Zr": 14.2, "Ir": 26.2, "Cu": 17.4}}, "ground_state": {"method": "r²SCAN", "program": "our DFT code", "energy_above_hull_meV_per_atom": 0, "magnetic_order": "none"}, "run_times": {"this_property": ["Our DFT code, r²SCAN single point with Bader charges (8 atoms, 616 k-points): 16 s on 16 vCPUs (AMD EPYC)."]}}